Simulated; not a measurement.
{"formula": "Ti2Pt2Au", "space_group": "P4/mbm", "property": "optical response and colour of a metal", "method": {"name": "r²SCAN", "program": "dft", "known_error": "In our tests on 21 metals, its reflectance near 633 nm missed the measured one by 4 percentage points in the median, but by 19 to 28 in copper, TiN and AuAl₂, and in an earlier test by 38 in VN."}, "notes": ["The spectrum is that of independent particles, without local fields or spin–orbit coupling. The free electrons' damping isn't calculated, but taken as 0.1 eV. The transitions between bands are smeared by 0.1 eV, and their lifetimes, which would smooth peaks and dips, are left out.", "A reflectance is a flat surface's at normal incidence, and the colour is that of its mirror reflection in daylight. They and ε are means over polarisations. The film is free-standing and has that mean ε, and the sunlight is AM1.5G. The sphere is far smaller than the wavelength, and a value for a range is a mean over photon energy. The dip is the lowest clear local minimum from 390 to 750 nm, and its place is only rough.", "r²SCAN puts the filled d bands of Au too high, so any transitions from them begin too low, in a true metal by some tenths of an eV.", "The lowest plasmon is taken as the first energy at which ε₁ rises through zero with an ε₂ under 2, or under 5 if that zero is sharp. The strongest peak of energy loss can lie far higher. Over 8 eV ε₁ often grazes zero, so the plasmon can be many eV wide, and another zero could have counted. Its energy hasn't been tested against measurement."], "values": {"unscreened_plasma_energy_of_free_electrons_eV": 3.66, "least_unscreened_plasma_energy_over_polarisations_eV": 3.45, "polarisation_of_plasmon_and_onset": "along c", "lowest_plasmon_eV": 11.55, "interband_onset_eV": null, "reflectance_percent": {"450 nm": 45, "550 nm": 54, "633 nm": 55, "650 nm": 55}, "permittivity_at_633_nm": {"ε1": 0.69, "ε2": 22}, "dip_in_reflectance": {"wavelength_nm": 420, "reflectance_percent": 43}, "interband_ε2": {"0.5 eV": 54, "0.75 eV": 44, "1 eV": 39, "1.25 eV": 35, "1.5 eV": 26, "2 eV": 22, "3 eV": 14, "5 eV": 16}, "colour_CIELAB": {"L*": 78, "a*": -3, "b*": 8, "C*": 9}, "sunlight_absorbed_by_an_opaque_piece_percent": 43, "daylight_through_a_10_nm_film_percent": 22, "width_of_hyperbolic_range_eV": 0.0, "absorption_of_a_small_sphere_in_water_um2_per_um3": {"400 to 700 nm": 14, "700 to 1350 nm": 4.7}, "mean_interband_ε2_from_800_to_2500_nm": 39}, "structure": {"cell": {"a": 7.472, "c": 2.928}, "sites": [["Ti", "4g", 0.1663, 0.6663, 0], ["Pt", "4h", 0.368, 0.868, 0.5], ["Au", "2b", 0, 0, 0.5]], "relaxed_in": "r²SCAN", "starting_structure": "a calculated one from the Alexandria database"}, "ground_state": {"method": "r²SCAN", "program": "dft", "energy_above_hull_meV_per_atom": 53, "magnetic_order": "none"}, "notes_on_the_results": {"notes": ["The free electrons' plasma energy is 3.66 eV (3.4 across c and 4.1 along c). The plasmon is given for light polarised along c, where the crystal conducts best. That polarisation's ε₁ first rises through zero at 0.79 eV, but with an ε₂ of 50 that is too damped to count as a plasmon. The lowest zero that is sharp, or has little loss, is the plasmon at 11.55 eV.", "Up to 8 eV, the mean ε₂ of the transitions between bands has a local peak of 18 at 4.3 eV. For light polarised along c, the ε₂ of the transitions between bands is already over 1 at 0.3 eV, the lowest energy that is looked at, so no onset is given. A clear window, in which it stays under 1 just above the plasmon, is looked for only where the plasmon lies under 5 eV.", "At 633 nm, depending on the polarisation, it reflects 54% across c and 57% along c, a contrast of 3 points.", "The absorption of a small sphere of it in water has no strong, clear peak between 0.5 and 5 eV, but rises to 36 μm² per μm³ by 5 eV. The sphere's plasmon needs ε₁ near −3.5 and a small ε₂.", "From 2.52 eV to 4.70 eV, ε₁ is negative for one polarisation and positive for another, and that is the widest of several such stretches. But to count as hyperbolic it has to be larger in size than ε₂ in both, and no such range is 0.05 eV wide. Within that stretch it comes nearest at 3.20 eV, where ε is 7.4 + 11i across c and −5.2 + 17i along c."]}, "run_times": {"this_property": ["r²SCAN single point with independent-particle optics (10 atoms, 352 k-points, 176-point k-mesh for the optics, 172 bands, k·p interpolation between the k-points): 97 s on 4 vCPUs (AMD EPYC)."]}}